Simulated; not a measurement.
{"formula": "NiS", "space_group": "R3m", "property": "surface energy and work function", "of": {"face": "(1 1 -2 0)", "termination": "S, with Ni at 0.35 Å beneath it as cut"}, "method": {"name": "r²SCAN on a slab", "program": "dft", "known_error": "In our r²SCAN tests on four faces of Fe and Ni, work functions were 0.25 to 1.0 eV too low, and Fe's mean surface energy matched measurement; other magnets' are untested."}, "notes": ["The slab was started in the crystal's magnetic order, and no other was tried at the face.", "The surface stress is rough: in our test on one face of a metal, it went from 0.8 to 1.9 N/m with the mesh and the thickness.", "The moments are sizes, for each element's outermost atoms, however deep those lie. Each is within a sphere whose radius is about 0.4 of its atom's shortest bond, so a change in that bond at the face changes the value by that alone.", "The cut breaks 11.5 Ni–S (2.26 Å) bonds per nm², for the two new faces together.", "The slab is bare and stoichiometric. A learned potential (PET-OMat) chose its cut and starting positions, from which r²SCAN relaxed it. A reconstruction may have been missed, and no other thickness was tried.", "The remaining notes are on the crystal's structure and ground state.", "A real form can lie above another if it is made at high pressure or temperature. DFT can also misrank two forms, as r²SCAN puts rutile above anatase, and hcp Co above bcc.", "Without a U, r²SCAN can turn an insulating sulfide or selenide with moments into a metal, as r²SCAN did GaV₄S₈ in our tests, though most such metals had no gap in HSE06 either."], "caution": "The crystal's structure or ground state is in some doubt; see the notes after the results.", "values": {"surface_energy_J_per_m2": 0.69, "work_function_eV": 5.59, "tensile_surface_stress_averaged_over_directions_N_per_m": 0.5, "outer_atoms_move_out_from_slab_middle_A": {"S": 0.13}, "moment_within_spheres_of_topmost_atoms_μB": {"Ni": 0.0}, "their_moment_within_spheres_in_the_crystal_μB": {"Ni": 0.57}}, "structure": {"cell": {"a": 9.562, "c": 3.153}, "sites": [["Ni", "9b", 0.0874, 0.9126, 0], ["S", "9b", 0.2213, 0.7787, 0.1419]], "relaxed_in": "r²SCAN", "starting_structure": "a measured one from the Crystallography Open Database", "slab": {"atoms": 36, "thickness_A": 14.3, "surface_cell": {"a": 5.91, "b": 6.31, "gamma": 110.8}}}, "ground_state": {"method": "r²SCAN", "program": "dft", "energy_above_hull_meV_per_atom": 32, "magnetic_order": "antiferromagnetic"}, "notes_on_the_results": {"notes": ["The remaining notes are on the crystal's structure and ground state.", "The crystal lies 32 meV per atom above another structure of this formula, a measured one (COD 9009240) in space group P6_3/mmc.", "DFT often gives a metal weak moments that the real one lacks, so this one's may not be real."]}, "run_times": {"this_property": ["The learned potential PET-OMat, first guess at the structure, which DFT may not use (12 atoms): 14 s on 4 vCPUs (AMD EPYC).", "The learned potential PET-OMat, screening and relaxations of candidate slabs, 3 runs (at most 96 atoms): from 84 s (1 face) to 4.5 min (12 faces) on 16 vCPUs (AMD EPYC), summing to 8.0 min.", "r²SCAN relaxation in a fixed cell, 4 runs (spin-polarised, cell with vacuum): from 2.7 min (36 atoms, 42 k-points, 7 steps) to 6.6 min (36 atoms, 49 k-points, 7 steps) on 16 vCPUs (AMD EPYC), summing to 17 min.", "r²SCAN single point, 6 runs (spin-polarised): from 97 s (12 atoms, 1,300 k-points) to 6.7 min (36 atoms, 100 k-points, cell with vacuum) on 16 vCPUs (AMD EPYC), summing to 20 min.", "Together these used 12 vCPU-hours.", "These runs were for 3 cuts of its faces together."]}}